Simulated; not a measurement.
{"formula": "Cs4Bi2CdCl12", "space_group": "R-3m", "property": "band gap under pressure", "method": {"name": "r²SCAN+rVV10, from cells of slightly less and more volume with the shape and atoms relaxed, at 0 K", "program": "dft", "known_error": "In our tests of r²SCAN on nine mostly stiff crystals without moments, the gap's dE/d ln V was on average 1.0 eV from the measured one and its dE/dP 7 meV per GPa, though a soft crystal's error per GPa can be many times that."}, "notes": ["The slopes leave out spin–orbit coupling, which can change them.", "The remaining notes are on the crystal's structure and ground state.", "Without spin–orbit coupling, the gap in r²SCAN+rVV10 of a compound of Pb, Bi or Po can be far wider than the real one, as it is in PbTe and Bi₂Te₃.", "With spin–orbit coupling a gap in r²SCAN+rVV10 is usually too narrow, so it needn't be nearer the real one than the gap without."], "values": {"gap_slope_with_pressure_meV_per_GPa": -62.2, "gap_slope_with_log_volume_eV": 1.22, "least_direct_gap_slope_with_log_volume_eV": null, "hydrostatic_bulk_modulus_GPa": 19.6}, "structure": {"cell": {"a": 7.524, "c": 37.013}, "sites": [["Cs", "6c", 0, 0, 0.1258], ["Cs", "6c", 0, 0, 0.3765], ["Bi", "6c", 0, 0, 0.2454], ["Cd", "3a", 0, 0, 0], ["Cl", "18h", 0.1624, 0.8376, 0.9595], ["Cl", "18h", 0.166, 0.834, 0.2073]], "relaxed_in": "r²SCAN+rVV10", "starting_structure": "a calculated one from the Open Quantum Materials Database"}, "ground_state": {"method": "r²SCAN+rVV10", "program": "dft", "energy_above_hull_meV_per_atom": 0, "band_gap_eV": 3.34, "band_gap_with_spin_orbit_eV": 2.9, "magnetic_order": "none"}, "notes_on_the_results": {"notes": ["With 2% less and more volume (steps of 0.02 in ln V), and the shape and atoms relaxed, the pressure changes by +0.42 and −0.37 GPa, which is a bulk modulus of 19.6 GPa. Each 1% of volume changes a by 0.36% and c by 0.28%.", "The r²SCAN+rVV10 gap changes by −25 meV when squeezed and by +24 meV when stretched, so dE/d ln V is 1.22 eV and dE/dP is −62.2 meV per GPa.", "The least direct gap is given no slope, since the cell folds the bands of a smaller one."]}, "run_times": {"this_property": ["r²SCAN+rVV10 relaxation in a fixed cell, 5 runs (19 atoms, 64 k-points): from 10 s (2 steps) to 23 s (5 steps) on 16 vCPUs (AMD EPYC), summing to 88 s.", "r²SCAN+rVV10 single point with band energies (19 atoms, 25 k-points, bands at 8 k-points): 18 s on 4 vCPUs (AMD EPYC).", "r²SCAN+rVV10 single point with band energies, 2 runs (19 atoms, 25 k-points, bands at 8 k-points): 6 to 7 s each on 16 vCPUs (AMD EPYC).", "Together these used 28 vCPU-minutes."]}}